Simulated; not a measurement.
{"step": "SiHCl3* → SiHCl2* + Cl*", "covered_by": "tmm*, 2 in the cell, or 2.1 a nm²", "abbreviations": {"tmm": "trimethylenemethane, C4H6"}, "face": "CsCl-type RuSi(110)", "about": "Part of a network of reactions for the thermal atomic layer deposition of RuSi on itself. The slab was cut from the crystal at rev-vdW-DF2's lattice (a = 2.931 Å), and is 6.3 Å thick, with its lowest 50% of atoms held and Ru and Si outermost. In rev-vdW-DF2 it had the lowest surface energy of 8 endings of 5 low-index faces that aren't polar, each in its smallest cell, at chemical potentials midway between those of the film's equilibria with its two neighbouring solids. In rev-vdW-DF2's tests of this slab with Cl, CO and an adatom, a finer k-mesh than the energies' moved an energy of adsorption by up to 0.03 eV (1.5%), a wider cell (where the site was the same) by 0.02 eV (1.1%), and more held layers by 0.04 eV (2.2%), where the percentages are of those energies' mean size. The film is taken to be this form of the crystal, though it may grow in another, or be amorphous.", "method": "Plane-wave PAW DFT in our DFT code. rev-vdW-DF2 made the structures and vibrations, from starts that learned potentials proposed, and r²SCAN+rVV10, optB88-vdW and RPBE are single points on those structures. optB88-vdW is close kin to rev-vdW-DF2, so their agreement shows little. RPBE has no dispersion, so it binds large fragments too weakly, to the slab and to each other. A star marks what is adsorbed. Energies are electronic, with no zero-point energy unless they say so. PET-MAD ran with D3 dispersion. The slab is Ru32Si32, with its lowest 32 atoms held, in a cell of 0.97 nm² by 25 Å, with a dipole correction. Its k-mesh is 2×2 shifted for structures and 3×3 for energies, which are extrapolated from a Gaussian smearing of 0.2 eV. Each energy had a search for lower electronic states. rev-vdW-DF2's also tested for a magnet, and the other methods have spin only where it found one. In a bond or a structure the slab's atoms are marked (s) and the layer's (l), and z is from the slab's highest atom under the layer alone. Atoms count as bonded within 1.22 times the sum of their covalent radii plus 0.1 Å, and hollows of different stacking aren't told apart. Wavenumbers are with the slab held still, so by the reduced mass the stretch of a bond to one of its atoms is too low, by up to about half where that atom is much the lighter. The layer is held still too, so the stretch of a heavy atom's bond to one of its light atoms can be several times too low. The layer's copies are spectators, and whatever the equation names is added to them. Every structure has that same count, which stay whole on the slab but are arranged anew, and its energy is taken against the layer alone, as its own search arranged it, which needn't be the lowest way. What is added can squeeze the spectators into the rest of a small cell, which can cost more than on a wide face at this coverage. Only a metal atom that is added, bare or in a complex, may bond to spectators, and not if one of its ligands is their like. Any other bond to one counts as another species, and so as another step. Whether such a layer would form, or last at a process's temperature, isn't tested here. Each reactant and product is at its lowest found, in a cell of its own with the whole layer. But SiHCl3* was sought by landing the free molecule, so a lower form may lie behind a barrier. A path may pass through such a form, and the values still count from the given one.", "the_layer_alone_in_rev-vdW-DF2": {"copies_by_their_bonds": {"C to 1 Ru (×2); C to 1 Si": 2}}, "search": "The learned potential PET-MAD began 36 scans and 80 guesses with the bonds half made, tried tops in 144 further arrangements of the spectators, and refined the lowest. DFT tried 2 of its lowest paths, and a lower one may exist. Moves between sites, of the spectators too, are taken to be faster than the step.", "known_errors": ["Against 15 barriers of small molecules on Ru, Rh, Ir and NiAl, derived from measurements (three are those of functionals that match molecular beams, one of them RPBE), the mean absolute error was 0.41 eV (46% of the mean size) in rev-vdW-DF2, 0.50 (55%) in r²SCAN+rVV10, 0.35 (39%) in optB88-vdW and 0.16 (18%) in RPBE. On average rev-vdW-DF2 put the 7 from the gas 0.56 eV (77%) too low, the 5 splittings on the surface 0.29 eV (31%) too low and the 3 recombinations 0.28 eV (22%) too high. In rev-vdW-DF2, 29 differences between them of over 0.2 eV (0.87 on average) were 58% off, and 86% had the right sign. So rev-vdW-DF2 missed our pass mark (0.2 eV and 25%, with differences under 50% off and 85% right in sign). RPBE met it. Trends between faces are barely tested. No measured case had a halogen, a precursor or a large ligand, or was on Mo or a silicide.", "That check is of clean faces. Among spectators only two values were checked, water's binding among O on Ru and CO's barrier to burning among O on Rh (with 0.44 of a layer, against the measured 0.5), and the mean absolute error was 0.18 eV (20% of the mean size) in rev-vdW-DF2, 0.33 (37%) in r²SCAN+rVV10, 0.18 (21%) in optB88-vdW and 0.27 (30%) in RPBE. These are too few for a pass.", "A lower arrangement may exist. A fragment that is no step's reactant has seldom had such a start.", "Of 161 random states and tops on covered faces, a search twice as long from another seed found one lower by over 0.1 eV for 29 (18%), by 1.12 eV at most, and only a higher one for 25. It found one for 1 of the 2 that had none.", "In 14 random cases with no spin in the narrower cells, VASP's r²SCAN+rVV10 gave the saddles' heights over their two ends within 0.008 eV of this program's on average (1.0% of their mean size), and 0.04 eV at worst."], "outcome": "The top is a saddle that was converged on DFT's forces, with a negative curvature along its mode. DFT relaxations from its two sides gave the structures before and after it. Those could stop at 0.05 eV/Å, so either may be a shelf and no true minimum.", "top_above_the_reactants_eV": {"covered": {"rev-vdW-DF2": 0.62, "r²SCAN+rVV10": 0.64, "optB88-vdW": 0.7, "RPBE": 1.09, "range": "0.47 eV, 62% of their mean size (0.08 eV without RPBE)"}}, "top_above_the_free_molecule_eV": {"covered": {"rev-vdW-DF2": 0.14, "r²SCAN+rVV10": 0.15, "optB88-vdW": 0.09, "RPBE": 1.38, "range": "1.29 eV, 293% of their mean size (0.06 eV without RPBE)", "signs": "agree"}, "clean": {"rev-vdW-DF2": 0.23, "r²SCAN+rVV10": 0.17, "optB88-vdW": 0.23, "RPBE": 1.49}}, "top_above_the_products_eV": {"covered": {"rev-vdW-DF2": 1.85, "r²SCAN+rVV10": 1.94, "optB88-vdW": 1.86, "RPBE": 1.72, "range": "0.22 eV, 12% of their mean size (0.09 eV without RPBE)"}, "clean": {"rev-vdW-DF2": 1.68, "r²SCAN+rVV10": 1.71, "optB88-vdW": 1.58, "RPBE": 1.83}}, "reaction_energy_eV": {"covered": {"rev-vdW-DF2": -1.23, "r²SCAN+rVV10": -1.3, "optB88-vdW": -1.16, "RPBE": -0.63, "range": "0.67 eV, 62% of their mean size (0.14 eV without RPBE)", "signs": "agree"}}, "rise_of_the_top_from_the_clean_face_eV": {"rev-vdW-DF2": -0.09, "r²SCAN+rVV10": -0.02, "optB88-vdW": -0.14, "RPBE": -0.11, "range": "0.12 eV, of values near zero (0.12 eV without RPBE)", "signs": "too near zero to tell"}, "rates": {"about": "By transition-state theory, at kT/h over the highest in free energy of the top and the two sides, with no tunnelling, diffusion or count of equivalent paths. Where two fragments meet, a constant is per site, and is to be multiplied by both coverages. The adsorbate's atoms vibrate harmonically on a rigid slab, with imaginary modes and those under 50 cm⁻¹ raised to that, which understates the entropy of what is loosely bound. They leave out the layer's own vibrations and the entropy of its arrangements.", "°C": [200, 300, 400], "forward": {"rev-vdW-DF2_zero_point_change_to_the_top_eV": -0.02, "rev-vdW-DF2_prefactor_over_the_top_at_300_°C_per_s": "5.8e+11", "log10_rate_constant_per_s": {"rev-vdW-DF2": [5.3, 6.5, 7.3], "r²SCAN+rVV10": [5.0, 6.2, 7.1], "optB88-vdW": [4.4, 5.7, 6.6], "RPBE": [0.3, 2.3, 3.8], "range": [5.0, 4.2, 3.5], "range_without_RPBE": [0.9, 0.8, 0.7]}}, "backward": {"rev-vdW-DF2_zero_point_change_to_the_top_eV": -0.01, "rev-vdW-DF2_prefactor_over_the_top_at_300_°C_per_s": "2.0e+12", "log10_rate_constant_per_s": {"rev-vdW-DF2": [-7.4, -3.9, -1.5], "r²SCAN+rVV10": [-8.4, -4.7, -2.2], "optB88-vdW": [-7.5, -4.0, -1.6], "RPBE": [-6.0, -2.8, -0.5], "range": [2.4, 1.9, 1.7], "range_without_RPBE": [1.0, 0.8, 0.7]}}, "from_the_gas": {"about": "Of an ideal gas that is trapped at every collision, and then either leaves or takes this step, on 15 sites a nm². It assumes a free way to where the path begins, which may be a ready hole in the layer, so the real chance may be orders of magnitude lower.", "collisions_per_site_and_s_at_10_Pa": [6900.0, 6300.0, 5800.0], "log10_chance_per_collision_if_the_way_in_is_free": {"rev-vdW-DF2": [-5.9, -5.5, -5.1], "r²SCAN+rVV10": [-6.0, -5.5, -5.2], "optB88-vdW": [-5.4, -5.1, -4.8], "RPBE": [-19.1, -16.3, -14.4], "range": [13.7, 11.2, 9.6], "range_without_RPBE": [0.6, 0.4, 0.4]}}}, "in_rev-vdW-DF2": {"apart": {"SiHCl3*": "no bond to the slab", "Cl*": "Cl to 1 Ru", "SiHCl2*": "Si to 1 Ru; Cl to 1 Ru"}, "along_the_path": {"before": {"eV_against_the_top_on_the_structures_mesh": -0.56, "parting_Si2–Cl4_Å": 2.05, "bonded": "it lies clear of the slab"}, "top": {"eV_against_the_top_on_the_structures_mesh": 0.0, "parting_Si2–Cl4_Å": 2.22, "bonded": "Cl to 1 Ru"}, "after": {"eV_against_the_top_on_the_structures_mesh": -1.56, "parting_Si2–Cl4_Å": 3.76, "bonded": "Si to 1 Ru; Cl to 1 Ru and 1 Si"}}, "at_the_top": {"bonds_to_the_slab_Å": {"Cl4–Ru(s)": [2.48]}, "own_bonds_Å": {"Cl1–Si2": 2.09, "Si2–H3": 1.47, "Si2–Cl4": 2.22, "Si2–Cl5": 2.12}, "bader_charge_e": -0.29, "bader_charges_e": {"Cl1": -0.73, "Si2": 2.43, "H3": -0.62, "Cl4": -0.65, "Cl5": -0.73}, "work_function_eV": {"the_layer_alone": 4.26, "with_it": 4.92}, "wavenumbers_cm-1": "87i 17 61 71 78 88 148 207 244 281 410 471 594 718 2230", "to_the_nearest_spectators_Å": ["H3–H(l) 1.71", "Cl1–H(l) 2.53"], "structure_Å": "Cl1 0.00 0.00 3.13; Si2 -0.27 2.03 2.69; H3 -1.68 2.37 2.41; Cl4 1.25 3.54 2.15; Cl5 -0.21 2.72 4.70; Ru(s) 1.32 3.77 -0.32; H(l) -3.06 3.37 2.32; H(l) 2.34 -0.36 2.24"}}, "notes": ["On the clean face, the reactants are still whole on both sides of the saddle, so it only changes how they're bound.", "In RPBE the reactant lies above the free molecule at this structure, so barriers and rates from that state mean little there."], "doubts": ["Some of these results are doubtful; see the notes after them."], "notes_on_the_results": {"doubts": ["On PET-MAD 9 of 56 starts of SiHCl3* broke up, so it may split where it reaches the slab, as most of those starts put it in a ready hole in the layer. Its state is only the lowest that stayed whole."]}, "run_times": ["a search for a fragment's layers with the learned potential PET-MAD (124 atoms): 1,858 s on 16 vCPUs (AMD EPYC).", "anneals by molecular dynamics, and relaxations with a learned potential, and not DFT (84 atoms): 142 s on one shared H100.", "relaxations with a learned potential, and not DFT (84 atoms): 1 s on one shared H100.", "rev-vdW-DF2 relaxation of a slab in our DFT code, 4 runs (84 atoms): 88 to 119 s each on 16 vCPUs (AMD EPYC).", "rev-vdW-DF2 single point on a slab in our DFT code, with a search for lower electronic states, 3 runs (84 to 89 atoms): 30 to 372 s each on 16 vCPUs (AMD EPYC, Intel Xeon).", "a search for a fragment's poses with the learned potential PET-MAD (69 atoms): 406 s on 16 vCPUs (AMD EPYC).", "a search for a step's saddles with the learned potential PET-MAD, 2 runs (69 to 89 atoms): 1,872 to 4,625 s each on 16 vCPUs (AMD EPYC, Intel Xeon).", "a search for a fragment's poses among spectators with the learned potential PET-MAD (89 atoms): 494 s on 16 vCPUs (Intel Xeon).", "rev-vdW-DF2 search for a saddle and its ends in our DFT code, with the learned potential PET-MAD choosing the steps (89 atoms): 2,102 s on 16 vCPUs (Intel Xeon).", "r²SCAN+rVV10 single point on a slab in our DFT code, with a search for lower electronic states, 2 runs (84 to 89 atoms): 154 to 184 s each on 16 vCPUs (AMD EPYC, Intel Xeon).", "optB88-vdW single point on a slab in our DFT code, with a search for lower electronic states, 2 runs (84 to 89 atoms): 45 to 120 s each on 16 vCPUs (AMD EPYC, Intel Xeon).", "RPBE single point on a slab in our DFT code, with a search for lower electronic states, 2 runs (84 to 89 atoms): 41 to 172 s each on 16 vCPUs (AMD EPYC, Intel Xeon).", "rev-vdW-DF2 force constants of an adsorbate by finite differences in our DFT code (89 atoms): 401 s on 16 vCPUs (AMD EPYC)."]}